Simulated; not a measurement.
{"formula": "K6Yb3P5S20", "space_group": "C2/c", "property": "relaxed structure and ground state", "method": {"name": "PBEsol", "program": "dft", "in_general": "The crystal is relaxed with density functional theory in a plane-wave PAW code, using PBEsol, a GGA functional, with spin. DFT starts from a learned potential's guess (PET-MAD or PET-OMat) where that lies near the starting structure, and from the starting structure too where the guess goes far. A few collinear magnetic orders are tried wherever a moment survives, and the relaxation keeps the starting symmetry unless such an order lowers it. All this is at 0 K, for perfectly ordered crystals, without zero-point energy, spin–orbit coupling, a Hubbard U or long-range dispersion forces.", "caveats": ["PBEsol puts Yb's filled 4f levels too high, which narrows the gap of a compound of divalent Yb or closes it, and its volume can be 10% too small.", "The ground state's runs didn't search the filling of the open d or f shell, so a state of lower energy, perhaps with a gap, may have been missed."]}, "notes": ["PBEsol puts Yb's filled 4f levels too high, which narrows the gap of a compound of divalent Yb or closes it, and its volume can be 10% too small."], "structure": {"cell": {"a": 27.111, "b": 12.559, "c": 25.168, "beta": 118.02}, "sites": [["K", "8f", 0.0299, 0.1764, 0.0216], ["K", "8f", 0.0692, 0.2136, 0.2283], ["K", "8f", 0.0738, 0.2016, 0.7307], ["K", "8f", 0.1667, 0.3266, 0.5779], ["K", "8f", 0.1768, 0.4076, 0.3606], ["K", "8f", 0.2148, 0.2946, 0.0723], ["Yb", "8f", 0.0137, 0.4852, 0.8768], ["Yb", "8f", 0.128, 0.0113, 0.4402], ["Yb", "8f", 0.234, 0.0407, 0.2438], ["P", "8f", 0.0699, 0.2666, 0.4094], ["P", "8f", 0.0833, 0.2566, 0.907], ["P", "8f", 0.1265, 0.4513, 0.6913], ["P", "8f", 0.1698, -0.0042, 0.596], ["P", "8f", 0.1803, 0.0305, 0.3395], ["S", "8f", 0.0264, 0.1264, 0.39], ["S", "8f", 0.0354, 0.1259, 0.899], ["S", "8f", 0.0463, 0.3595, 0.4611], ["S", "8f", 0.0506, 0.3519, 0.332], ["S", "8f", 0.0518, 0.3388, 0.827], ["S", "8f", 0.0684, 0.3628, 0.6217], ["S", "8f", 0.0815, 0.4574, 0.2208], ["S", "8f", 0.0837, 0.3603, 0.9705], ["S", "8f", 0.0955, 0.0491, 0.5299], ["S", "8f", 0.0981, 0.0262, 0.3188], ["S", "8f", 0.1527, 0.231, 0.4512], ["S", "8f", 0.1608, 0.1994, 0.9307], ["S", "8f", 0.1609, 0.1368, 0.1389], ["S", "8f", 0.1734, 0.4591, 0.164], ["S", "8f", 0.1809, 0.3577, 0.7607], ["S", "8f", 0.1959, 0.0971, 0.7987], ["S", "8f", 0.1993, 0.1675, 0.3069], ["S", "8f", 0.2103, 0.1108, 0.6599], ["S", "8f", 0.2158, 0.0394, 0.0531], ["S", "8f", 0.2281, 0.0261, 0.4307]], "relaxed_in": "PBEsol", "starting_structure": "a measured one from the Crystallography Open Database", "before_relaxation": {"space_group": "C2/c", "cell": {"a": 27.12, "b": 12.551, "c": 25.193, "beta": 118.94}, "sites": [["K", "8f", 0.0308, 0.1786, 0.0217], ["K", "8f", 0.0686, 0.2107, 0.2303], ["K", "8f", 0.0722, 0.2054, 0.732], ["K", "8f", 0.1682, 0.3326, 0.577], ["K", "8f", 0.1779, 0.4018, 0.3624], ["K", "8f", 0.2178, 0.2899, 0.0736], ["Yb", "8f", 0.0141, 0.4903, 0.8775], ["Yb", "8f", 0.125, 0.0062, 0.4374], ["Yb", "8f", 0.2327, 0.0302, 0.2434], ["P", "8f", 0.0674, 0.2624, 0.4078], ["P", "8f", 0.0831, 0.2621, 0.9056], ["P", "8f", 0.1267, 0.4623, 0.69], ["P", "8f", 0.1697, 0.0006, 0.5947], ["P", "8f", 0.1773, 0.0278, 0.3362], ["S", "8f", 0.021, 0.1267, 0.3848], ["S", "8f", 0.0341, 0.1338, 0.8969], ["S", "8f", 0.0454, 0.356, 0.4604], ["S", "8f", 0.0503, 0.3509, 0.332], ["S", "8f", 0.0505, 0.3483, 0.8263], ["S", "8f", 0.0679, 0.3733, 0.6204], ["S", "8f", 0.0821, 0.4445, 0.2177], ["S", "8f", 0.0863, 0.3658, 0.9706], ["S", "8f", 0.0935, 0.0479, 0.5278], ["S", "8f", 0.0951, 0.0302, 0.3158], ["S", "8f", 0.1503, 0.2248, 0.4515], ["S", "8f", 0.1599, 0.2024, 0.9277], ["S", "8f", 0.163, 0.1311, 0.1393], ["S", "8f", 0.1736, 0.4496, 0.1634], ["S", "8f", 0.1819, 0.3695, 0.7601], ["S", "8f", 0.1911, 0.1003, 0.7954], ["S", "8f", 0.1958, 0.1628, 0.3013], ["S", "8f", 0.2087, 0.1166, 0.6585], ["S", "8f", 0.2154, 0.0325, 0.0523], ["S", "8f", 0.2264, 0.0249, 0.4279]]}}, "values": {"volume_Å3_per_atom": 27.81, "density_g_per_cm3": 2.72, "formation_energy_eV_per_atom": -0.987, "band_gap_eV": 0.0, "magnetic_order": "ferromagnetic", "net_spin_moment_μB_per_formula_unit": 3.0, "largest_atomic_spin_moment_μB": 0.6}, "measured": ["The calculation began from the structure of COD 4112969 (Journal of the American Chemical Society, 2004, doi:10.1021/ja0474648)."], "notes_on_the_results": {"notes": ["Relaxed K₆Yb₃P₅S₂₀: space group C2/c, 136 atoms in the primitive cell, 27.81 Å³ per atom, 2.72 g/cm³", "Neighbours: K1 has 7 S at 3.22 to 3.43 Å [1 more S at 4.07 Å]. K2 has 6 S at 3.09 to 3.37 Å. K3 has 7 S at 3.21 to 3.49 Å. K4 has 8 S at 3.23 to 3.89 Å [1 more S at 4.45 Å]. K5 has 7 S (6 at 3.16 to 3.47 and 1 at 3.91 Å) [1 more S at 4.43 Å]. K6 has 8 S at 3.24 to 3.65 Å [1 more S at 4.26 Å]. Yb1 and Yb3 have 6 S at 2.69 to 2.74 Å. Yb2 has 8 S at 2.77 to 2.84 Å. P1, P2, P3, P4 and P5 have 4 S at 2.03 to 2.07 Å. S1, S2, S3, S5, S6, S7, S8, S11, S12, S13, S16, S18, S19 and S20 have 1 P at 2.03 to 2.06 Å, 1 Yb at 2.69 to 2.84 Å and 2 K at 3.09 to 3.49 Å. S4 and S17 have 1 P at 2.06 to 2.07 Å, 1 Yb at 2.71 to 2.74 Å and 3 K at 3.18 to 3.47 Å. S9 has 1 P at 2.03 Å, 1 Yb at 2.82 Å and 3 K (1 at 3.30, 1 at 3.41 and 1 at 3.89 Å). S10 has 1 P at 2.04 Å, 1 Yb at 2.77 Å and 2 K at 3.11 and 3.49 Å. S14 has 1 P at 2.04 Å, 1 Yb at 2.69 Å and 2 K at 3.41 and 3.65 Å. S15 has 1 P at 2.05 Å, 1 Yb at 2.69 Å and 2 K at 3.28 and 3.91 Å. The shortest K–P distance is 3.77 Å.", "DFT ends in this structure both from the starting structure and from a learned potential's guess.", "Formation energy: −0.987 eV per atom, from bcc K (space group Im-3m), fcc Yb (space group Fm-3m), black P (space group Cmce; measured enthalpies usually start from red P or else from white P, which lies higher) and orthorhombic S₈ (space group Fddd).", "Magnetism: undecided, since a doubled cell would be over our limit of 160 atoms, and so no order that alternates from cell to cell was tried. The results here are for the lowest order that was found without doubling the cell, which is ferromagnetic, with a net moment of 3.00 μB per formula unit (μ₀M = 0.037 T). There too, the lowest states are too close to rank with confidence. The moments within atomic spheres, whose radii are about 0.4 of each atom's shortest bond and so grow with it, are Yb1 0.56, Yb2 0.60, Yb3 0.57, S1 0.04, S2 0.05, S5 0.04, S8 0.03, S12 0.06, S16 0.05, S18 0.04, S19 0.05, S20 0.04 μB.", "This is the lowest state found from 58 collinear starts (one more did not converge). On the structure relaxed from parallel spins, rougher runs with fewer k-points give the states these energies in meV per Yb, by the share of pairs that are opposed: parallel, 0; all of Yb1–Yb1 at 6.07 Å, all of Yb3–Yb3 at 6.33 Å and all of Yb1–Yb1 at 6.59 Å, +1.7; half of Yb1–Yb1 at 6.07 Å, half of Yb3–Yb3 at 6.33 Å and half of Yb1–Yb1 at 6.59 Å, +2.5. The list leaves out further states, from +2.7 up.", "Band gap (PBEsol): none, or under 0.05 eV. Its Fermi level lies about 0.1 eV below a gap of about 2.4 eV, with 12 holes between them for every 136 atoms. The density of states at the Fermi level, averaged over about 0.1 eV, is 0.92 per eV per atom. Its spin polarisation is 96%, in favour of the minority spin. It is a half-metal: the majority spin has a gap of 2.62 eV, with the Fermi level 0.11 eV above the gap's lower edge."]}, "run_times": {"this_calculation": ["The learned potential PET-MAD, first guess at the structure, which DFT may not use (136 atoms): 44 s on 4 vCPUs (AMD EPYC).", "PBEsol single point, 55 runs (136 atoms, spin-polarised): from 5.0 min (3 k-points) to 10 h (12 k-points, light settings) on 32 vCPUs, summing to 128 h.", "PBEsol single point, 6 runs (136 atoms): from 4.1 min (12 k-points, light settings) to 29 min (12 k-points, spin-polarised, light settings) on 16 vCPUs, summing to 1.8 h.", "PBEsol relaxation, with its SCF unconverged (136 atoms, 12 k-points, spin-polarised): 59 min on 16 vCPUs (AMD EPYC).", "PBEsol relaxation (136 atoms, 12 k-points, spin-polarised, 8 steps): 18 h on 32 vCPUs (Intel Xeon).", "PBEsol relaxation (136 atoms, 9 k-points, spin-polarised, 5 steps): 64 min on 16 vCPUs (AMD EPYC).", "PBEsol single point, with its SCF unconverged, 55 runs (136 atoms, 12 k-points, spin-polarised, light settings): 26 min to 3.8 h each on 16 vCPUs, summing to 84 h.", "PBEsol single point, with its SCF unconverged, 4 runs (136 atoms, 30 k-points, spin-polarised): 2.4 to 6.6 h each on 32 vCPUs (AMD EPYC), summing to 18 h.", "PBEsol single point, out of memory, 3 runs (136 atoms, spin-polarised): from 1 s (12 k-points, light settings) to 3 s (30 k-points) on 32 vCPUs (AMD EPYC), summing to 6 s.", "PBEsol single point with band energies, 2 runs (136 atoms, 30 k-points, spin-polarised): 39 min (bands at 5 k-points) and 47 min (bands at 50 k-points) on 32 vCPUs (AMD EPYC).", "Together these used 6710 vCPU-hours."]}}